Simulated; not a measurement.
{"material": "amorphous Si₆₈C₂₂O₁₀ at 2.239 g/cm³", "family": "covalent amorphous films", "design": {"base": "Si", "second": "O", "second_percent": 10, "third": "C", "third_percent": 22, "fourth": null, "fourth_percent": 0, "packing": 91}, "nominal_atomic_percent": {"C": 22.0, "O": 10.0, "Si": 68.0}, "method": "One cell of this glass, which learned potentials quenched from the melt and DFT then relaxed. One cell's values scatter about the glass's. Springs hindered gas molecules from forming while it was hot, and where there is Si they also hinder any O from bonding to C or H. The density is an input. So fast a quench leaves far more dangling bonds than a real film has, and the composition may really crystallise or unmix. VASP then calculated the cells in r²SCAN+rVV10 at one k-point, without spin. A learned potential proposes how the ions follow a strain or a field, and directions in which it slides are pinned. That can leave one cell's modulus a fifth too high. The moduli are Voigt's averages, an upper bound. Neighbours are counted within 0.4 Å of the sum of their covalent radii but not across four-membered rings, and their means are over the atoms other than hydrogen. The mean bond length averages each kind of bond's median, and leaves out bonds to hydrogen. The formation energy is from the elements' crystals and molecules, with no correction. The electrons' responses are plain r²SCAN's. The spectrum is of independent electrons on a finer mesh, with the empty bands raised by HSE06's shift. The index is at 633 nm, from ε∞ in a finite field, with that spectrum's dispersion.", "check_against_measurements": {"summary": "Against measurements on deposited films, at their measured densities, this method's mean error, and its root-mean-square error in a change, were: Young's modulus 15% high and 31% (9 cases, and 4 with no value); index 31% high and 76% (10 cases, and 7 with no value); dielectric constant κ 4% low and 23% (13 cases, and 1 with no value). Over amorphous materials of all sorts, they were 1% high and 2% for 50 bond lengths, and 1% high and 13% for 53 coordination numbers. The index did no better than predicting no change. No formation energy or thermal conductivity was compared.", "properties": {"Young's modulus": {"bar": "missed, with an error in a change of 31%, against a bar of 22% and 143% for predicting no change", "least_change_taken_as_resolved": "37%"}, "dielectric constant κ": {"bar": "missed, with an error in a change of 23%, against a bar of 15% and 40% for predicting no change", "least_change_taken_as_resolved": "27%"}, "mean bond length": {"bar": "missed, with an error in a change of 2.7% among films, against a bar of 2% and 22% for predicting no change", "least_change_taken_as_resolved": "4%"}, "mean coordination number": {"bar": "missed, with an error in a change of 13% (15% among films), against a bar of 10% and 69% for predicting no change", "least_change_taken_as_resolved": "17%"}}, "failed": {"refractive index": "an error in a change of 76%, against a bar of 3.5% and 18% for predicting no change"}}, "atoms_in_the_cell": {"C": 22, "O": 10, "Si": 68}, "density_g_per_cm3": 2.239, "youngs_modulus_gpa": 115.417, "mean_coordination": 3.6, "mean_bond_length_angstrom": 2.088, "formation_energy_ev_per_atom": -0.088, "pressure_gpa": -5.256, "bulk_modulus_gpa": 60.454, "shear_modulus_gpa": 48.831, "failures": [], "structure_from_the_learned_potential": {"cubic_cell_side_angstrom": 12.007, "positions_angstrom": {"C": [[5.66, 2.504, 1.829], [10.432, 10.919, 9.299], [7.61, 9.795, 3.857], [5.978, 4.176, 4.472], [11.977, 5.665, 5.34], [7.247, 6.806, 3.871], [10.808, 5.096, 0.223], [0.649, 4.051, 7.876], [6.457, 5.827, 6.592], [9.014, 4.669, 5.167], [10.674, 8.183, 0.289], [9.4, 7.076, 6.32], [9.459, 1.106, 7.248], [4.776, 7.609, 4.282], [10.073, 7.133, 3.131], [9.697, 10.122, 6.283], [0.162, 8.599, 7.763], [11.748, 8.677, 5.019], [8.277, 2.159, 9.557], [8.162, 6.453, 0.798], [6.884, 8.741, 6.375], [1.421, 6.739, 0.053]], "O": [[6.448, 0.797, 7.558], [0.582, 9.193, 10.524], [7.426, 3.105, 6.956], [3.644, 5.711, 10.62], [0.96, 7.048, 2.904], [3.928, 10.105, 4.98], [1.333, 9.491, 0.915], [3.56, 8.41, 10.887], [2.7, 5.207, 2.231], [3.36, 7.638, 1.797]], "Si": [[5.263, 5.939, 8.1], [2.294, 1.079, 7.042], [11.37, 11.787, 1.563], [10.002, 7.854, 10.54], [5.778, 5.972, 4.8], [10.434, 5.589, 10.399], [6.333, 2.211, 11.989], [10.237, 5.419, 6.351], [4.458, 9.833, 11.082], [9.873, 9.854, 0.818], [4.962, 10.16, 1.462], [8.057, 6.045, 11.023], [11.771, 7.145, 4.033], [10.834, 4.302, 8.372], [7.938, 3.576, 10.845], [8.635, 3.005, 2.4], [0.288, 3.935, 4.393], [7.228, 4.265, 5.822], [4.664, 11.503, 4.445], [6.533, 11.053, 2.946], [10.03, 2.108, 8.795], [10.447, 1.292, 0.017], [10.619, 8.462, 6.519], [10.641, 10.124, 4.57], [6.435, 3.978, 2.741], [1.114, 9.278, 6.104], [6.553, 8.364, 4.555], [9.771, 3.511, 0.389], [0.661, 2.666, 6.469], [6.562, 9.507, 9.822], [5.659, 9.544, 7.606], [0.646, 11.642, 6.26], [10.51, 1.658, 5.765], [8.266, 0.88, 11.024], [8.917, 6.409, 4.419], [3.865, 7.881, 7.567], [7.892, 10.208, 5.761], [7.749, 1.753, 7.776], [11.438, 9.307, 9.326], [7.656, 7.204, 7.115], [0.67, 4.894, 11.961], [11.318, 0.53, 9.946], [1.002, 5.614, 6.953], [3.784, 2.142, 1.531], [3.535, 8.55, 5.362], [9.239, 9.108, 3.017], [1.595, 11.16, 0.943], [9.939, 6.673, 1.249], [1.638, 7.416, 8.347], [4.134, 2.068, 11.16], [0.483, 8.412, 12.001], [11.531, 0.206, 4.113], [6.872, 7.192, 9.396], [3.813, 4.322, 9.666], [2.669, 7.037, 10.669], [1.821, 3.793, 2.06], [4.854, 7.887, 2.395], [10.31, 11.443, 7.44], [1.534, 1.077, 9.341], [3.425, 11.885, 2.314], [2.964, 11.919, 10.913], [1.529, 3.577, 9.53], [7.054, 1.276, 2.206], [8.806, 10.571, 10.526], [6.808, 6.363, 2.046], [9.941, 3.33, 4.277], [6.034, 11.599, 6.499], [2.102, 6.663, 1.801]]}}, "structure_relaxed_by_dft": {"cubic_cell_side_angstrom": 12.007, "positions_angstrom": {"C": [[5.69, 2.486, 1.775], [10.437, 10.928, 9.314], [7.604, 9.797, 3.88], [5.986, 4.156, 4.454], [11.945, 5.642, 5.324], [7.212, 6.812, 3.868], [10.813, 5.096, 0.265], [0.659, 4.023, 7.844], [6.451, 5.796, 6.594], [8.995, 4.667, 5.131], [10.667, 8.165, 0.298], [9.378, 7.067, 6.303], [9.469, 1.092, 7.232], [4.747, 7.607, 4.288], [10.055, 7.142, 3.134], [9.697, 10.105, 6.282], [0.166, 8.588, 7.773], [11.747, 8.669, 5.003], [8.302, 2.171, 9.541], [8.14, 6.509, 0.817], [6.861, 8.727, 6.388], [1.424, 6.753, 0.059]], "O": [[6.449, 0.797, 7.58], [0.563, 9.188, 10.539], [7.469, 3.087, 6.931], [3.68, 5.733, 10.65], [0.944, 7.008, 2.899], [3.939, 10.11, 4.973], [1.316, 9.491, 0.929], [3.583, 8.418, 10.894], [2.772, 5.25, 2.22], [3.322, 7.721, 1.822]], "Si": [[5.278, 5.937, 8.094], [2.322, 1.076, 7.041], [11.336, 11.773, 1.599], [10.111, 7.739, 10.522], [5.775, 5.953, 4.791], [10.514, 5.527, 10.414], [6.341, 2.257, 11.937], [10.193, 5.399, 6.337], [4.479, 9.828, 11.102], [9.84, 9.837, 0.793], [4.961, 10.187, 1.492], [8.073, 6.132, 11.049], [11.75, 7.137, 4.022], [10.827, 4.262, 8.356], [8.006, 3.6, 10.821], [8.63, 3.02, 2.374], [0.291, 3.915, 4.354], [7.215, 4.241, 5.806], [4.635, 11.528, 4.48], [6.533, 11.065, 2.983], [10.053, 2.087, 8.776], [10.45, 1.292, 0.036], [10.614, 8.442, 6.506], [10.619, 10.105, 4.565], [6.445, 4.004, 2.705], [1.122, 9.27, 6.09], [6.523, 8.368, 4.565], [9.778, 3.504, 0.381], [0.643, 2.637, 6.432], [6.569, 9.501, 9.807], [5.65, 9.552, 7.607], [0.664, 11.605, 6.298], [10.502, 1.686, 5.749], [8.264, 0.917, 11.03], [8.888, 6.424, 4.416], [3.873, 7.881, 7.568], [7.884, 10.199, 5.794], [7.765, 1.744, 7.774], [11.437, 9.315, 9.329], [7.647, 7.187, 7.094], [0.686, 4.905, 11.977], [11.337, 0.548, 9.964], [0.922, 5.617, 6.947], [3.795, 2.127, 1.507], [3.512, 8.561, 5.368], [9.21, 9.102, 3.011], [1.562, 11.157, 0.972], [9.916, 6.675, 1.265], [1.656, 7.412, 8.366], [4.138, 2.069, 11.133], [0.472, 8.4, 0.016], [11.537, 0.164, 4.151], [6.894, 7.194, 9.38], [3.808, 4.352, 9.691], [2.674, 7.043, 10.689], [1.894, 3.843, 2.081], [4.834, 7.897, 2.401], [10.34, 11.432, 7.421], [1.548, 1.077, 9.324], [3.405, 11.876, 2.317], [2.963, 11.913, 10.914], [1.547, 3.581, 9.509], [7.054, 1.286, 2.279], [8.777, 10.633, 10.519], [6.76, 6.373, 2.036], [9.924, 3.321, 4.251], [6.033, 11.617, 6.514], [2.108, 6.691, 1.797]]}}, "run_times": ["melt and quenches on learned NEPs in LAMMPS, and an anneal on PET-MAD-S 1.6, 6 runs (100 atoms): 2,243 to 3,290 s each on 4 vCPUs (Intel Xeon).", "r²SCAN+rVV10 relaxation in VASP, 6 runs (100 atoms): 454 to 1,518 s each on 16 vCPUs (AMD EPYC).", "r²SCAN response to a field in VASP, 4 runs (100 atoms): 1,101 to 3,532 s each on 16 vCPUs (AMD EPYC, Intel Xeon).", "r²SCAN response to a field in VASP (again, by damped steps, as the Born charges had missed their sum rule), 4 runs (100 atoms): 3,735 to 11,343 s each on 16 vCPUs (AMD EPYC, Intel Xeon).", "r²SCAN+rVV10 force constants in VASP, 4 runs (100 atoms): 597 to 1,156 s each on 16 vCPUs (AMD EPYC, Intel Xeon).", "r²SCAN+rVV10 elastic constants in VASP, 6 runs (100 atoms): 930 to 1,583 s each on 16 vCPUs (AMD EPYC, Intel Xeon).", "HSE06 levels in VASP, 4 runs (100 atoms): 92 to 184 s each on 16 vCPUs (AMD EPYC, Intel Xeon).", "r²SCAN optical spectrum in VASP, 4 runs (100 atoms): 364 to 414 s each on 16 vCPUs (Intel Xeon)."]}